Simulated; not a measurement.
{"material": "amorphous SiO₂/largely crystalline HfO₂ with an oxide layer of 75% Ta and 25% Zr", "family": "dipole layers between amorphous silica and largely crystalline hafnia", "design": {"dopant": "Zr", "codopant": "Ta", "share": 75}, "added_cations_1e14_per_cm2": {"Ta": 5.44, "Zr": 1.81}, "method": "Learned potentials made this structure. NEP89 quenched the two films, and PET-MAD relaxed them, and then, with every mass set to 25 u, melted the middle of the stack at 5000 K, held it at 3200 K for 4.5 ps, cooled it to 1400 K in 9 ps and then to 100 K, and relaxed it. r²SCAN at 500 eV (PAW, Γ point, dipole correction) then relaxed it for up to 12 steps, towards 0.12 eV/Å. Atoms tagged 0 stayed where the potentials put them, and those tagged 2 moved as one body. The undoped stacks' and crystalline oxides' values were calculated beforehand in the DFT code, with the same PAW files. A threshold shift is the vacuum step of a blank, which is the same stack with a layer of HfO₂, less this stack's.", "check_against_measurements": "This method missed its check: for six elements, differences between mean shifts were 0.32 V off, where 0.25 was allowed and predicting no change gives 0.44. That supports a large change's direction, and not its size. The other quantities are unchecked. No measured shift was compared for Zr.", "limits": "There is no silicon channel, gate metal or fixed charge, and the layer was put at the interface by hand. The potentials have no explicit long-range electrostatics. PET-MAD's energies favour large dipoles more than r²SCAN's do, so it probably exaggerates differences between layers. The slab's free faces can set its gap. The melt's height is fixed by an assumed volume for each oxide, which the added thickness mostly repeats.", "note": "This is one small glass. Its step scatters from glass to glass by 0.6 to 1.2 V, depending on the layer, so only the mean of many is a prediction. A state's shares are as the DFT code divides it among the atoms, and another division would give other shares.", "zero_of_the_shifts": "The blank only adds HfO₂ to HfO₂, which should shift nothing, yet its vacuum step lies 0.26 ± 0.05 V from that of the stack with no layer, for an unknown cause. So the zero of these shifts is unsure by about that much, and those from the blank were mostly more negative than the measured ones. This layer's mean shift is negative from the blank and positive from the stack with no layer, so the calculation doesn't show which way it moves a threshold.", "threshold_shift_of_all_cells_V": {"mean": -0.092, "standard_error": 0.071, "cells": 126, "mean_from_the_stack_with_no_layer": 0.18}, "r2SCAN": {"vacuum_step_hafnia_less_silica_eV": -2.085, "slab_gap_eV": 3.662, "highest_filled_state_shares": {"O": 0.95, "Si": 0.01, "Hf": 0.01, "Ta": 0.03, "Zr": 0.01}, "lowest_empty_state_shares": {"O": 0.35, "Si": 0.01, "Hf": 0.16, "Ta": 0.48, "Zr": 0.0}, "threshold_shift_V": 1.117, "largest_force_left_eV_per_angstrom": 1.359, "dopants": {"Ta": {"effective_coordination_number": 4.52, "oxygen_bond_angstrom": 1.912, "share_of_its_oxygens_on_Si": 0.25, "share_of_its_oxygens_on_Hf": 0.46}, "Zr": {"effective_coordination_number": 4.78, "oxygen_bond_angstrom": 2.045, "share_of_its_oxygens_on_Si": 0.36, "share_of_its_oxygens_on_Hf": 0.27}}, "Si_O_Si_bridges": 43, "oxygens_on_one_Si": 10, "O_O_bonds": 0}, "structure_from_the_learned_potentials": {"cell_angstrom": [10.5, 10.5, 30.0], "elements": "O O O Si O O Si O O Si Si Si O O Si Si O Si O Si O Si Si Si O O Si O Si O O O Si Si O O Si O O Si O O Si O O O O O O O O O O Si O Si Si O O Si O O O O O O O O Si O O O O Hf Hf O O O O O O O O Hf Hf O O Hf O O O Hf O O O O Hf Hf O O O O Hf O Hf O O O Hf O Hf Hf O O O O O Hf Hf Hf O O O Hf Hf O O Hf O Hf O O O Hf O Hf O O O O Hf O Hf O Ta O Ta O O Zr O Ta O Ta O O O Ta O Ta O O O O O O O O O Zr O", "tags": "011011110011110001000010000011011101011110111101000011001110011110001010212112212221211212111111112222111222212212111221122122111222221121122211111111111111111111111111111", "positions_angstrom": [[9.99, 1.163, 5.623], [6.166, 1.312, 11.032], [5.456, 10.491, 13.396], [6.334, 0.602, 7.413], [10.397, 8.369, 9.577], [7.725, 5.47, 12.609], [8.256, 4.033, 12.102], [7.488, 9.026, 14.059], [8.33, 4.993, 8.116], [7.31, 4.896, 9.38], [10.34, 1.62, 9.537], [4.064, 8.618, 9.986], [7.772, 9.907, 11.375], [0.48, 2.556, 10.714], [10.016, 8.405, 8.004], [2.273, 7.023, 7.233], [2.165, 5.665, 6.335], [6.66, 6.275, 11.688], [5.89, 4.426, 8.699], [10.462, 2.546, 6.412], [2.137, 4.033, 8.404], [7.879, 7.685, 6.19], [3.005, 2.141, 13.658], [8.198, 4.75, 6.499], [9.816, 9.944, 7.503], [5.176, 10.099, 6.861], [4.969, 8.501, 7.083], [7.59, 0.715, 6.395], [8.742, 2.202, 14.162], [7.174, 6.315, 10.136], [8.616, 7.689, 7.627], [3.931, 2.875, 14.747], [0.382, 2.872, 12.306], [7.672, 8.728, 12.481], [2.608, 6.528, 8.758], [7.832, 3.872, 10.535], [9.007, 10.452, 6.178], [1.83, 3.103, 12.987], [3.034, 4.843, 10.733], [7.413, 0.551, 10.283], [8.965, 7.831, 12.177], [3.49, 7.952, 6.639], [3.868, 5.88, 11.631], [6.384, 7.777, 12.147], [8.781, 1.373, 9.952], [3.778, 1.557, 12.329], [8.546, 9.016, 5.426], [9.873, 4.167, 12.295], [6.987, 0.029, 8.778], [0.841, 7.789, 7.282], [8.214, 6.169, 5.656], [1.482, 3.083, 6.052], [3.902, 7.342, 10.963], [5.001, 0.554, 11.936], [6.249, 7.796, 6.345], [5.566, 3.624, 7.3], [2.018, 5.212, 9.529], [5.363, 5.328, 11.761], [0.714, 0.283, 9.8], [2.477, 4.132, 6.82], [10.492, 2.224, 7.995], [7.735, 2.795, 13.009], [4.575, 9.844, 10.92], [2.603, 9.11, 9.433], [3.266, 5.956, 13.126], [5.664, 2.043, 7.613], [4.088, 3.887, 6.672], [4.992, 8.235, 8.672], [1.17, 9.297, 10.16], [6.736, 4.058, 6.252], [0.628, 5.662, 10.221], [9.41, 3.754, 6.069], [3.655, 0.528, 22.56], [9.174, 0.333, 20.511], [2.242, 5.784, 23.045], [2.249, 7.489, 15.448], [5.143, 9.203, 20.654], [8.863, 2.286, 24.524], [8.865, 9.282, 24.526], [0.226, 5.977, 17.336], [1.127, 0.535, 22.76], [6.378, 4.036, 22.76], [0.805, 9.285, 24.572], [3.904, 3.858, 16.583], [10.159, 0.534, 24.152], [4.338, 0.103, 16.076], [2.225, 0.911, 14.495], [2.243, 9.284, 23.045], [4.031, 5.818, 16.857], [8.864, 5.786, 24.527], [10.343, 9.223, 20.859], [8.921, 4.254, 20.405], [7.732, 4.165, 18.721], [8.176, 5.914, 16.552], [7.743, 9.257, 20.86], [9.377, 8.904, 16.452], [4.003, 7.452, 20.392], [6.49, 2.403, 19.122], [8.906, 7.529, 22.567], [3.613, 9.282, 24.518], [8.907, 0.53, 22.569], [0.805, 2.285, 24.573], [1.381, 9.415, 19.316], [5.722, 0.562, 19.031], [1.225, 5.75, 19.113], [6.379, 0.537, 22.759], [3.654, 4.032, 22.562], [1.126, 4.034, 22.757], [4.906, 7.534, 24.147], [2.549, 2.227, 17.148], [7.495, 9.286, 23.052], [2.241, 2.286, 23.044], [2.575, 9.234, 20.9], [6.053, 2.285, 24.573], [5.026, 8.051, 18.461], [10.485, 7.866, 18.87], [0.079, 3.636, 19.36], [4.906, 0.534, 24.145], [10.159, 4.034, 24.151], [1.601, 2.333, 19.04], [2.521, 2.389, 20.828], [1.128, 7.534, 22.759], [6.38, 7.536, 22.762], [3.966, 4.119, 20.371], [4.906, 4.034, 24.146], [6.053, 5.784, 24.574], [2.121, 4.535, 15.653], [6.556, 9.219, 19.007], [10.264, 5.862, 20.491], [7.493, 2.286, 23.052], [3.612, 2.283, 24.515], [3.614, 5.786, 24.516], [0.806, 5.783, 24.571], [10.159, 7.534, 24.151], [0.363, 0.784, 19.542], [9.108, 7.559, 20.503], [3.656, 7.53, 22.56], [5.17, 2.374, 20.772], [8.403, 10.43, 18.7], [8.904, 4.033, 22.569], [7.494, 5.785, 23.054], [6.053, 9.287, 24.573], [4.174, 0.516, 20.508], [2.491, 5.769, 20.904], [2.572, 0.515, 16.314], [2.564, 4.245, 18.777], [7.738, 4.043, 16.696], [7.83, 5.864, 20.979], [10.098, 1.838, 13.316], [0.107, 6.962, 11.709], [1.232, 8.622, 11.626], [5.964, 9.643, 15.093], [2.846, 0.496, 19.019], [1.998, 5.956, 14.512], [0.45, 6.261, 13.535], [5.037, 8.125, 15.387], [6.034, 4.0, 16.152], [9.316, 7.264, 17.32], [4.895, 3.396, 18.473], [8.794, 0.352, 16.781], [0.013, 0.912, 16.811], [7.991, 7.606, 18.723], [8.212, 0.91, 14.979], [5.021, 5.772, 20.377], [6.864, 9.776, 16.777], [2.54, 7.416, 18.878], [8.042, 2.265, 20.698], [8.865, 3.399, 15.282], [2.024, 9.425, 17.2], [3.675, 7.686, 16.945], [7.73, 2.054, 17.381]]}, "structure_after_r2SCAN": {"cell_angstrom": [10.5, 10.5, 30.0], "elements": "O O O Si O O Si O O Si Si Si O O Si Si O Si O Si O Si Si Si O O Si O Si O O O Si Si O O Si O O Si O O Si O O O O O O O O O O Si O Si Si O O Si O O O O O O O O Si O O O O Hf Hf O O O O O O O O Hf Hf O O Hf O O O Hf O O O O Hf Hf O O O O Hf O Hf O O O Hf O Hf Hf O O O O O Hf Hf Hf O O O Hf Hf O O Hf O Hf O O O Hf O Hf O O O O Hf O Hf O Ta O Ta O O Zr O Ta O Ta O O O Ta O Ta O O O O O O O O O Zr O", "tags": "011011110011110001000010000011011101011110111101000011001110011110001010212112212221211212111111112222111222212212111221122122111222221121122211111111111111111111111111111", "positions_angstrom": [[9.99, 1.163, 5.623], [6.434, 1.312, 10.991], [5.708, 10.562, 13.243], [6.334, 0.602, 7.413], [10.437, 8.433, 9.547], [7.776, 5.435, 12.602], [8.462, 4.127, 12.003], [7.994, 9.126, 13.776], [8.33, 4.993, 8.116], [7.31, 4.896, 9.38], [10.448, 1.659, 9.517], [4.1, 8.661, 9.976], [8.07, 9.784, 11.128], [0.625, 2.734, 10.541], [10.016, 8.405, 8.004], [2.273, 7.023, 7.233], [2.165, 5.665, 6.335], [6.614, 6.276, 11.834], [5.89, 4.426, 8.699], [10.462, 2.546, 6.412], [2.137, 4.033, 8.404], [7.879, 7.685, 6.19], [3.325, 2.342, 13.381], [8.198, 4.75, 6.499], [9.816, 9.944, 7.503], [5.176, 10.099, 6.861], [4.969, 8.501, 7.083], [7.59, 0.715, 6.395], [9.098, 2.268, 13.87], [6.9, 6.21, 10.22], [8.616, 7.689, 7.627], [4.342, 3.059, 14.41], [0.651, 3.041, 12.119], [8.026, 8.624, 12.239], [2.608, 6.528, 8.758], [8.042, 3.933, 10.458], [9.007, 10.452, 6.178], [2.12, 3.274, 12.742], [3.439, 4.822, 10.55], [7.602, 0.517, 10.198], [9.208, 7.586, 11.978], [3.49, 7.952, 6.639], [3.789, 5.984, 11.674], [6.609, 7.842, 12.152], [8.9, 1.416, 9.906], [4.052, 1.696, 12.081], [8.546, 9.016, 5.426], [10.092, 4.323, 12.264], [6.987, 0.029, 8.778], [0.841, 7.789, 7.282], [8.214, 6.169, 5.656], [1.482, 3.083, 6.052], [3.972, 7.427, 11.003], [5.206, 0.604, 11.79], [6.249, 7.796, 6.345], [5.566, 3.624, 7.3], [2.184, 5.186, 9.558], [5.233, 5.572, 12.362], [0.805, 0.345, 9.871], [2.477, 4.132, 6.82], [10.492, 2.224, 7.995], [8.014, 2.797, 12.801], [4.711, 9.902, 10.822], [2.636, 9.139, 9.447], [2.547, 6.103, 12.789], [5.664, 2.043, 7.613], [4.088, 3.887, 6.672], [4.992, 8.235, 8.672], [1.19, 9.312, 10.168], [6.736, 4.058, 6.252], [0.938, 5.65, 10.484], [9.41, 3.754, 6.069], [4.33, 0.732, 22.114], [9.773, 0.531, 20.083], [2.918, 5.989, 22.599], [2.765, 7.85, 15.072], [5.78, 9.396, 20.237], [9.538, 2.491, 24.079], [9.54, 9.486, 24.08], [1.074, 6.372, 16.685], [1.802, 0.74, 22.314], [7.054, 4.241, 22.314], [1.481, 9.49, 24.126], [4.354, 4.082, 16.204], [10.834, 0.739, 23.706], [4.593, -0.208, 15.806], [2.598, 1.081, 14.204], [2.919, 9.489, 22.6], [4.32, 6.069, 16.373], [9.539, 5.991, 24.081], [10.951, 9.4, 20.397], [9.565, 4.437, 19.958], [8.306, 4.342, 18.336], [8.88, 6.043, 16.202], [8.377, 9.44, 20.425], [9.85, 9.125, 15.992], [4.645, 7.665, 19.938], [7.065, 2.598, 18.753], [9.582, 7.734, 22.122], [4.288, 9.487, 24.072], [9.582, 0.735, 22.123], [1.48, 2.49, 24.127], [1.956, 9.583, 18.954], [6.312, 0.756, 18.628], [1.892, 5.984, 18.691], [7.054, 0.742, 22.314], [4.329, 4.236, 22.116], [1.801, 4.239, 22.311], [5.582, 7.739, 23.701], [3.147, 2.311, 16.782], [8.17, 9.49, 22.607], [2.917, 2.49, 22.599], [3.235, 9.438, 20.496], [6.728, 2.49, 24.127], [5.612, 8.195, 18.066], [11.057, 7.946, 18.44], [0.685, 3.878, 18.845], [5.581, 0.738, 23.7], [10.834, 4.239, 23.705], [2.195, 2.535, 18.621], [3.146, 2.595, 20.38], [1.804, 7.739, 22.313], [7.055, 7.741, 22.316], [4.596, 4.316, 19.924], [5.582, 4.239, 23.7], [6.729, 5.989, 24.128], [2.461, 4.506, 15.432], [7.131, 9.395, 18.566], [10.899, 6.043, 20.044], [8.169, 2.49, 22.606], [4.287, 2.488, 24.07], [4.289, 5.991, 24.071], [1.482, 5.988, 24.126], [10.834, 7.738, 23.705], [0.948, 1.016, 19.144], [9.689, 7.728, 20.043], [4.331, 7.735, 22.114], [5.79, 2.573, 20.383], [8.997, 10.61, 18.292], [9.579, 4.238, 22.123], [8.169, 5.99, 22.608], [6.728, 9.492, 24.127], [4.779, 0.69, 20.062], [3.106, 5.96, 20.423], [2.916, 0.603, 15.986], [3.175, 4.434, 18.307], [8.237, 4.223, 16.326], [8.474, 6.062, 20.521], [10.447, 1.906, 13.053], [0.494, 6.88, 12.003], [1.285, 8.688, 11.654], [6.48, 9.69, 14.771], [3.42, 0.625, 18.602], [2.013, 6.184, 14.797], [0.372, 6.515, 14.022], [5.745, 8.075, 15.07], [6.536, 4.276, 15.783], [9.931, 7.5, 16.827], [5.482, 3.594, 18.082], [9.313, 0.558, 16.409], [0.541, 1.104, 16.339], [8.6, 7.831, 18.241], [8.567, 0.982, 14.669], [5.643, 5.966, 19.973], [7.343, 9.959, 16.472], [3.117, 7.696, 18.491], [8.686, 2.452, 20.283], [9.325, 3.484, 14.948], [2.22, 9.602, 16.885], [4.212, 8.018, 16.469], [8.257, 2.237, 17.009]]}, "run_times": ["melt and quench of 2 cells with the learned potential PET-MAD, 64 runs (171 atoms): 2,105 to 7,622 s each on 4 vCPUs (AMD EPYC, Intel Xeon).", "r²SCAN relaxation, 127 runs (171 atoms): 131 to 678 s each on 16 vCPUs (AMD EPYC, Intel Xeon).", "HSE06 single point, 4 runs (171 atoms): 549 to 724 s each on 16 vCPUs (AMD EPYC)."]}